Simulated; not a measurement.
{"formula": "LiSr3RuO6", "space_group": "R-3c", "property": "band gap and magnetic moments under pressure", "method": {"name": "r²SCAN, from cells of slightly less and more volume with the shape and atoms relaxed, at 0 K", "program": "dft", "known_error": "In our tests of r²SCAN on nine mostly stiff crystals without moments, the gap's dE/d ln V was on average 1.0 eV from the measured one and its dE/dP 7 meV per GPa, though a soft crystal's error per GPa can be many times that, and those tests say nothing of a magnet's slopes."}, "notes": ["The remaining notes are on the crystal's structure and ground state.", "r²SCAN can choose the wrong magnetic order, or give one to a crystal that really has none."], "caution": "Some of these results are doubtful; see the notes after them.", "values": {"gap_slope_with_pressure_meV_per_GPa": -9.4, "gap_slope_with_log_volume_eV": 0.99, "least_direct_gap_slope_with_log_volume_eV": 0.99, "log_moment_slope_with_log_volume": 0.11, "hydrostatic_bulk_modulus_GPa": 105}, "structure": {"cell": {"a": 9.643, "c": 11.088}, "sites": [["Li", "6a", 0, 0, 0.25], ["Sr", "18e", 0.3587, 0, 0.25], ["Ru", "6b", 0, 0, 0], ["O", "36f", 0.0216, 0.1739, 0.395]], "relaxed_in": "r²SCAN", "starting_structure": "a calculated one from the Materials Project"}, "ground_state": {"method": "r²SCAN", "program": "dft", "energy_above_hull_meV_per_atom": 0, "band_gap_eV": 1.62, "magnetic_order": "antiferromagnetic"}, "notes_on_the_results": {"notes": ["With 2% less and more volume (steps of 0.02 in ln V), and the shape and atoms relaxed, in the same magnetic order, the pressure changes by +2.18 and −2.02 GPa, which is a bulk modulus of 105 GPa. Each 1% of volume changes a by 0.30% and c by 0.40%.", "The r²SCAN gap changes by −21 meV when squeezed and by +19 meV when stretched, so dE/d ln V is 0.99 eV and dE/dP is −9.4 meV per GPa.", "The gap stays direct, so the least direct gap has nearly the same slope.", "The integral of the spin density's size, which is 0.28 μB per atom, changes by −0.23% when squeezed and by +0.23% when stretched, so d ln m/d ln V is 0.11.", "A slope of under 1 eV in the volume is within the method's error, so even its sign is unsure.", "The remaining notes are on the crystal's structure and ground state.", "Without a U, the gap in r²SCAN of a compound with moments on an open d shell can be several times too narrow.", "The ground state leaves out spin–orbit coupling, which is strong on Ru, and can change or remove the moments, and with them the order and any gap."]}, "run_times": {"this_property": ["r²SCAN relaxation in a fixed cell, 5 runs (22 atoms, 128 k-points, spin-polarised): from 19 s to 27 s (both of those: 2 steps) on 16 vCPUs, summing to 1.9 min.", "r²SCAN single point with band energies, 3 runs (22 atoms, 128 k-points, bands at 28 k-points, spin-polarised): 16 to 20 s each on 16 vCPUs (AMD EPYC), summing to 53 s.", "Together these used 45 vCPU-minutes."]}}